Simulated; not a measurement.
{"formula": "Ba2RhHfO6", "space_group": "Fm-3m", "property": "electric field gradients and quadrupole couplings", "method": {"name": "r²SCAN", "program": "dft", "known_error": "In our tests on 74 crystals, none a known magnet or with a U, 83 quadrupole couplings lay typically 10% from the measured ones, but small ones can be far off, and in four salts with nearly degenerate d orbitals Fe's Mössbauer splittings were mostly 1.6 to 3 times too large."}, "notes": ["The gradients are for atoms at rest. Vzz is the tensor's principal value of largest size. A coupling is the size of eQVzz/h, for the isotope's tabulated quadrupole moment Q (Stone, IAEA, INDC(NDS)-0833, 2021).", "Spin–orbit coupling is left out, which can move the gradients at and beside Hf. In our tests it moved some heavy elements' by next to nothing, and Bi's in Bi₂Se₃ by over half.", "The gradients are those of the magnetic state, whose order, uneven filling of the orbitals or slight distortion can give a site a gradient or an asymmetry that the structure's symmetry forbids. Where it makes a site's atoms differ, the largest is given. An NQR line leaves out the hyperfine field of that order, which would split it.", "The remaining notes are on the crystal's structure and ground state.", "Without a U, r²SCAN can turn an insulating oxide or halide with moments into a metal.", "The magnetic orders were compared without spin–orbit coupling, which is strong on Rh, and can change which is lowest.", "r²SCAN can give a metal moments that are too large, or that the real one lacks, and can choose the wrong order."], "caution": "The crystal's structure or ground state is in some doubt; see the notes after the results.", "values": {"sites": {"Ba": {"Vzz_1e21_V_per_m2": 0.0}, "Rh": {"Vzz_1e21_V_per_m2": 0.0}, "Hf": {"Vzz_1e21_V_per_m2": 0.0}, "O": {"Vzz_1e21_V_per_m2": 7.98, "asymmetry": 0.0, "Vzz_axis": "along ⟨100⟩ (along its bonds to Hf and Rh)", "isotope": "17O", "quadrupole_coupling_size_MHz": 4.94, "highest_NQR_line_MHz": 1.48}}}, "structure": {"cell": {"a": 8.162}, "sites": [["Ba", "8c", 0.25, 0.25, 0.25], ["Rh", "4a", 0, 0, 0], ["Hf", "4b", 0.5, 0.5, 0.5], ["O", "24e", 0.2462, 0, 0]], "relaxed_in": "r²SCAN", "starting_structure": "a calculated one from the Alexandria database"}, "ground_state": {"method": "r²SCAN", "program": "dft", "energy_above_hull_meV_per_atom": 12, "magnetic_order": "ferromagnetic"}, "notes_on_the_results": {"notes": ["Among the atoms of O, Vzz lies along 3 different directions.", "By Löwdin's projections, O's p orbital along the axis of Vzz holds 1.52 electrons, and the two across it 1.71 each on average. These counts move charge from anions to cations, so they compare only between sites with like neighbours, and to about 0.03 electron. In our tests an imbalance of under 0.2 electron followed the gradient poorly.", "The remaining notes are on the crystal's structure and ground state.", "The Rh ions lie on a symmetry axis and, by a rough count from the net moment, may have their d level partly filled. Uniform strains that split it led to no clearly lower state, but no run started from a Jahn–Teller distortion that alternates from ion to ion. So r²SCAN could have missed a gap that needs such a distortion, or an order of the orbitals or charges."]}, "run_times": {"this_property": ["r²SCAN single point with electric field gradients (10 atoms, 14×14×14 k-mesh, spin-polarised): 23 s on 16 vCPUs (AMD EPYC).", "r²SCAN single point with electric field gradients (10 atoms, 11×11×11 k-mesh, spin-polarised): 55 s on 4 vCPUs (AMD EPYC).", "r²SCAN single point (10 atoms, 1,024 k-points, spin-polarised): 51 s on 4 vCPUs (AMD EPYC).", "Together these used 13 vCPU-minutes."]}}